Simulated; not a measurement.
{"formula": "K2Cu2PuTe4", "space_group": "C2/m", "property": "Bader charges", "method": {"name": "r²SCAN+rVV10, with Bader's analysis of the density", "program": "our DFT code", "known_error": "In our tests on over 100 crystals, our DFT code's and VASP's mean charges of an element differed by 0.01 e in the median, and by about 0.3 e at most, in perchlorates, where our DFT code's match a calculation with all the electrons."}, "notes": ["Sites are numbered by element in the order of the structure's list, and are given only where an element's atoms differ by 0.05 e or more.", "A Bader charge is not an oxidation state: in a salt it's usually smaller, and in an alloy it also counts how the atoms share the space.", "Our own script averages the atoms' charges, and gives any maximum of the density on a bond between two like atoms of a non-metal or metalloid to those atoms.", "Electrons between the atoms, as in an electride, count as an atom's unless the density has a maximum there.", "The values leave out spin–orbit coupling.", "The remaining notes are on the crystal's structure and ground state.", "A partly filled 5f shell has several states in r²SCAN, and a calculation can end in one that is up to 0.1 eV per atom above the lowest, with another gap and another ranking of the magnetic orders. In our tests, r²SCAN's volumes for metals with moments on plutonium ran from 6% too small to 10% too large.", "The ground state's moments on plutonium are the spins alone, without the orbital moments that spin–orbit coupling brings. The real moments on plutonium, and their order, may be quite different, and in many such metals they vanish.", "DFT can miss strong correlation in the 5f bands of plutonium, so the real states at the Fermi level may be quite different.", "r²SCAN+rVV10 can give a metal moments that are too large, or that the real one lacks, and can choose the wrong order."], "structure": {"cell": {"a": 15.773, "b": 4.252, "c": 8.431, "beta": 109.6}, "sites": [["K", "4i", 0.1318, 0, 0.5518], ["Cu", "4i", 0.3127, 0, 0.0063], ["Pu", "2a", 0, 0, 0], ["Te", "4i", 0.2048, 0, 0.1877], ["Te", "4i", 0.4748, 0, 0.2418]], "relaxed_in": "r²SCAN+rVV10", "starting_structure": "a calculated one from the Alexandria database"}, "values": {"mean_charges_e": {"K": 0.79, "Cu": 0.22, "Pu": 1.58, "Te": -0.9}, "charges_of_unlike_sites_e": {"Te1": -0.79, "Te2": -1.01}, "mean_basin_volumes_Å3": {"K": 22.1, "Cu": 15.7, "Pu": 21.7, "Te": 42.2}}, "ground_state": {"method": "r²SCAN+rVV10", "program": "our DFT code", "energy_above_hull_meV_per_atom": 3, "magnetic_order": "antiferromagnetic"}, "run_times": {"this_property": ["Our DFT code, r²SCAN+rVV10 single point with Bader charges (18 atoms, 180 k-points, spin-polarised): 7.7 min on 16 vCPUs (Intel Xeon)."]}}